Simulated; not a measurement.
{"formula": "Sc5Ni2RhIn2", "space_group": "P4/mbm", "property": "optical response and colour of a metal", "method": {"name": "r²SCAN", "program": "dft", "known_error": "In our tests on 21 metals, its reflectance near 633 nm missed the measured one by 4 percentage points in the median, but by 19 to 28 in copper, TiN and AuAl₂, and in an earlier test by 38 in VN."}, "notes": ["The spectrum is that of independent particles, without local fields or spin–orbit coupling. The free electrons' damping isn't calculated, but taken as 0.1 eV. The transitions between bands are smeared by 0.1 eV, and their lifetimes, which would smooth peaks and dips, are left out.", "A reflectance is a flat surface's at normal incidence, and the colour is that of its mirror reflection in daylight. They and ε are means over polarisations. The film is free-standing and has that mean ε, and the sunlight is AM1.5G. The sphere is far smaller than the wavelength, and a value for a range is a mean over photon energy.", "The lowest plasmon is taken as the first energy at which ε₁ rises through zero with an ε₂ under 2, or under 5 if that zero is sharp. The strongest peak of energy loss can lie far higher. Over 8 eV ε₁ often grazes zero, so the plasmon can be many eV wide, and another zero could have counted. Its energy hasn't been tested against measurement."], "values": {"unscreened_plasma_energy_of_free_electrons_eV": 2.8, "least_unscreened_plasma_energy_over_polarisations_eV": 2.5, "polarisation_of_plasmon_and_onset": "along c", "lowest_plasmon_eV": 12.53, "interband_onset_eV": null, "reflectance_percent": {"450 nm": 49, "550 nm": 49, "633 nm": 51, "650 nm": 52}, "permittivity_at_633_nm": {"ε1": -0.86, "ε2": 16}, "interband_ε2": {"0.5 eV": 83, "0.75 eV": 51, "1 eV": 41, "1.25 eV": 32, "1.5 eV": 22, "2 eV": 16, "3 eV": 13, "5 eV": 9.0}, "plasmonic_quality_−ε1/ε2_at_633_nm": 0.05, "colour_CIELAB": {"L*": 76, "a*": 1, "b*": 0, "C*": 1}, "sunlight_absorbed_by_an_opaque_piece_percent": 42, "daylight_through_a_10_nm_film_percent": 28, "width_of_hyperbolic_range_eV": 0.0, "absorption_of_a_small_sphere_in_water_um2_per_um3": {"400 to 700 nm": 16, "700 to 1350 nm": 5.5}, "mean_interband_ε2_from_800_to_2500_nm": 43}, "structure": {"cell": {"a": 10.837, "c": 3.235}, "sites": [["Sc", "2c", 0, 0.5, 0.5], ["Sc", "8j", 0.0667, 0.1979, 0.5], ["Ni", "4g", 0.3681, 0.8681, 0], ["Rh", "2a", 0, 0, 0], ["In", "4g", 0.1748, 0.6748, 0]], "relaxed_in": "r²SCAN", "starting_structure": "a calculated one from the Alexandria database"}, "ground_state": {"method": "r²SCAN", "program": "dft", "energy_above_hull_meV_per_atom": 73, "magnetic_order": "none"}, "notes_on_the_results": {"notes": ["The free electrons' plasma energy is 2.80 eV (2.5 across c and 3.3 along c). The plasmon is given for light polarised along c, where the crystal conducts best. That polarisation's ε₁ first rises through zero at 1.04 eV, but with an ε₂ of 26 that is too damped to count as a plasmon. The lowest zero that is sharp, or has little loss, is the plasmon at 12.53 eV.", "For light polarised along c, the ε₂ of the transitions between bands is already over 1 at 0.3 eV, the lowest energy that is looked at, so no onset is given. A clear window, in which it stays under 1 just above the plasmon, is looked for only where the plasmon lies under 5 eV.", "At 633 nm, by axis, ε is −1.9 + 16i across c and 1.1 + 16i along c. Depending on the polarisation, it reflects 53% across c and 49% along c, a contrast of 4 points.", "The absorption of a small sphere of it in water has no strong, clear peak between 0.5 and 5 eV, but rises to 56 μm² per μm³ by 5 eV. The sphere's plasmon needs ε₁ near −3.5 and a small ε₂.", "From 2.39 eV to 3.59 eV, ε₁ is negative for one polarisation and positive for another, and that is the widest of several such stretches. But to count as hyperbolic it has to be larger in size than ε₂ in both, and no such range is 0.05 eV wide. Within that stretch it comes nearest at 2.88 eV, where ε is −2.6 + 13i across c and 4.5 + 14i along c."]}, "run_times": {"this_property": ["r²SCAN single point with independent-particle optics (20 atoms, 144 k-points, 36-point k-mesh for the optics, 328 bands, k·p interpolation between the k-points): 5.8 min on 4 vCPUs (Intel Xeon)."]}}